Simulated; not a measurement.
{"formula": "Ba2RhPtN", "space_group": "P4/mmm", "property": "band gap", "method": {"name": "HSE06, without phonons or spin–orbit coupling", "program": "dft", "known_error": "In our tests HSE06 left no gap in two magnets that are measured to have one of about 1 eV or more."}, "notes": ["The calculation keeps the crystal's symmetry, so it could miss a gap that needs orbitals or charges to order, or atoms to pair.", "Spin–orbit coupling, which is left out, can open a gap in a partly filled 4d or 5d shell.", "An atomic sphere holds only a third to three quarters of a 4d or 5d ion's spin."], "caution": "The crystal's structure or ground state is in some doubt; see the notes after the results.", "structure": {"cell": {"a": 5.644, "c": 3.742}, "sites": [["Ba", "2e", 0, 0.5, 0.5], ["Rh", "1a", 0, 0, 0], ["Pt", "1c", 0.5, 0.5, 0], ["N", "1b", 0, 0, 0.5]], "relaxed_in": "r²SCAN+rVV10", "starting_structure": "a calculated one from the Alexandria database"}, "values": {"band_gap_eV": 0.0, "sizes_of_the_largest_moments_within_atomic_spheres_μB": {"Rh": 0.58}}, "ground_state": {"method": "r²SCAN+rVV10", "program": "dft", "energy_above_hull_meV_per_atom": 68, "band_gap_eV": 0.0, "band_gap_with_spin_orbit_eV": 0.0, "magnetic_order": "antiferromagnetic"}, "notes_on_the_results": {"notes": ["The bands touch, cross or nearly do, so any gap is under 0.05 eV.", "The band edges aren't followed once the gap has closed, so how far the bands overlap or have crossed is unknown.", "The remaining notes are on the crystal's structure and ground state.", "Only some starts reach its moments, and DFT often gives such a metal moments that the real one lacks, so this one's may not be real.", "The ground state's bands, in r²SCAN+rVV10, touch or overlap only slightly, and that functional can close a real gap.", "Spin–orbit coupling takes the ground state's density of states at the Fermi level from 0.07 to 0.12 per eV per atom."]}, "run_times": {"this_property": ["HSE06 single point with band energies (10 atoms, 64 k-points, bands at 3 k-points, spin-polarised): 41 s on 16 vCPUs (AMD EPYC).", "PBEsol+U single point (10 atoms, 3×3×3 k-mesh, spin-polarised): 9 s on 4 vCPUs (AMD EPYC).", "HSE06 single point (10 atoms, 64 k-points, spin-polarised): 35 s on 16 vCPUs (AMD EPYC).", "Together these used 21 vCPU-minutes."]}}